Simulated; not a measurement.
{"material": "A free film of rutile (P4₂/mnm) GeO2 with (101) faces, 10 layers of cations thick, at its crystal's own lattice, bare", "series": ["A free film of a compound in the phase rutile (P4₂/mnm) with (101) faces, 10 layers of cations thick, at its crystal's own lattice, bare. What changes is the compound.", "A free film of rutile (P4₂/mnm) GeO2 with (101) faces, at its crystal's own lattice, bare. What changes is the thickness."], "method": "Plane-wave PAW DFT in VASP 6.6.1, with static nuclei and a 600 eV cutoff, on a neutral periodic film of Ge20O40 with 14 Å of vacuum and a dipole correction. It was cut from the crystal's r²SCAN+rVV10 structure (indexed on a cell of 4.404, 4.404 and 2.875 Å at 90.0°, 90.0° and 90.0°), with a face of 4.404 × 5.259 Å at 90.0°. Energies are on a 2×3 k-mesh that is shifted off Γ. Levels are on a 4×4 one with Γ, which can miss a band's edge, and so are HSE06's energies, as differences from r²SCAN+rVV10's. One-shot HSE06 is HSE06's energy and levels on r²SCAN+rVV10's orbitals, without self-consistency. There is no vibrational energy, substrate or electrode. The learned potential PET-MAD, with an electrostatic term of ours, relaxed 163 arrangements of a face on 1 cut between the layers of cations, with the inside held, and then 20 whole films. It also relaxed 4 starts made from the forms that like films take at another thickness or strain, in a smaller cell or in a like compound. With steps from PET-MAD, r²SCAN+rVV10 relaxed 4 structures, and this is the lowest that keeps the phase. The others ended +0.00, +0.04 and +0.08 eV from it. No larger cell was searched, and no other phase unless this film or a like one fell into it. Every atom was free, with no symmetry. The other functionals' values are single points on that structure and on its crystal's. By our own marks, a film keeps its phase if at most a twentieth of its middle layers' bonds break, as few are new, and as vectors they lie within 0.35 Å of the crystal's on average. A bond that moves by over 1.2 Å counts as broken.", "known_errors": ["r²SCAN+rVV10's bare surface energies, as means over Wulff shapes, against 17 measured on oxides, nearly all by calorimetry on powders: 28% off on average (our mark is 25%), and 7 are too large in size; the changes between them are 79% off (mark 50%), and 37 of 49 go the right way. This missed our marks. The measurements disagree too: monoclinic ZrO2 has 3.45 J/m² by its heat of solution (Radha et al., 2009), and 1.93 by that of adsorbing water (Drazin and Castro, 2015).", "r²SCAN+rVV10's shifts of the outer atoms, against 18 from diffraction on TiO2, Al2O3, MgO and ZnO: 64% off on average (our mark is 40%), and 12 are too large in size; 16 of 18 have the right sign. This missed our marks.", "The crystals' ionisation energies in HSE06, one-shot or self-consistent, against 9 from photoemission on oxides and GaN: 7% off on average (our mark is 10%), and 3 are too large in size; the changes between them are 71% off (mark 50%), and 24 of 27 go the right way. This missed our marks.", "A search with twice the effort, from another seed, found a lower form, by over 0.02 J/m², in 0 of 40 bare films that keep their phase. The largest gain was 0.00 J/m², or 0% of their mean surface energy.", "The records give the forms so found, but a film with no such start may have missed as much.", "In PBEsol, Quantum ESPRESSO's energies for each area differ from VASP's by 1.1% on average, in 82 of our bare films.", "On average over the 15 of our bare GeO2 films that had both, one-shot HSE06 differs from self-consistent HSE06 by 0.5% in the energy for each area, +0.01 eV (+0.1%) in the ionisation energy and -0.02 eV (-0.6%) in the gap."], "thickness_at_the_crystal's_density_nm": 2.41, "r²SCAN+rVV10_phase": "Of the 60 bonds that its middle has as cut, it has broken 0, and it has made 0 new. As vectors they lie 0.00 Å from the crystal's. The coordination there is 6.0. So it keeps its phase.", "energies": {"about": "The film's energy over that of its crystal, for the area of its two faces, so it's their mean.", "surface_energy_J_per_m2": {"r²SCAN+rVV10": 2.064, "r²SCAN": 1.792, "PBEsol": 1.61, "LDA": 1.942, "one-shot HSE06": 1.612, "spread_as_percent_of_the_main_value": 22}, "the_compound's_usual_phase": "rutile (P4₂/mnm)", "the_film's_energy_over_that_phase's_crystal_meV_per_cation": {"r²SCAN+rVV10": 298.4, "r²SCAN": 259.0, "PBEsol": 232.8, "LDA": 280.7, "one-shot HSE06": 233.1}}, "r²SCAN+rVV10_stress": {"about": "The film's stress beyond its crystal's, as the mean of its two faces. It's positive where a face would shrink, and x is along the cell's first axis.", "surface_stress_N_per_m": {"xx": 0.52, "yy": 1.79, "xy": 0.03}}, "levels_eV": {"the_top's_vacuum_over_the_bottom's": {"r²SCAN+rVV10": -0.01, "r²SCAN": -0.01, "PBEsol": -0.01, "LDA": -0.01}, "about_the_edges": "Against the vacuum beside each face. The film's own edges are its last filled and first empty levels, wherever in the film they lie. The crystal's edges are those of the bulk, placed by the mean potential at the middle layers' cations, so they leave out surface states and confinement.", "the_film's_own_edges": {"r²SCAN+rVV10": {"top": {"ionisation_energy": 7.77, "electron_affinity": 5.54}, "bottom": {"ionisation_energy": 7.77, "electron_affinity": 5.55}, "gap": 2.22}, "one-shot HSE06": {"top": {"ionisation_energy": 8.66, "electron_affinity": 5.22}, "bottom": {"ionisation_energy": 8.67, "electron_affinity": 5.22}, "gap": 3.45}}, "the_crystal's_edges": {"r²SCAN+rVV10": {"top": {"ionisation_energy": 7.75, "electron_affinity": 5.29}, "bottom": {"ionisation_energy": 7.76, "electron_affinity": 5.3}, "gap": 2.46}, "one-shot HSE06": {"top": {"ionisation_energy": 8.65, "electron_affinity": 4.97}, "bottom": {"ionisation_energy": 8.65, "electron_affinity": 4.98}, "gap": 3.68}}}, "r²SCAN+rVV10_structure": {"about": "Coordinations are Hoppe's effective ones, with their weighted bond lengths. An anion's charge is Bader's, with its hydrogens'. A face's anions are those down to 1.2 Å under its outer layer of cations.", "space_group_within_0.05_A": "P2_1/c", "its_cut_leaves_two_like_faces": true, "the_crystal": {"coordination": 6.0, "bond_A": 1.887, "bader_charge_e": 2.59, "anions": ["4 O on 3 cations at 1.89 Å, -1.30 e"]}, "layers_of_cations_from_the_top": {"coordination": [4.1, 6.0, 6.0, 6.0, 6.0, 6.0, 6.0, 6.0, 6.0, 4.1], "bond_A": [1.815, 1.884, 1.888, 1.887, 1.887, 1.887, 1.887, 1.888, 1.885, 1.815], "bader_charge_e": [2.45, 2.59, 2.59, 2.59, 2.59, 2.59, 2.59, 2.59, 2.59, 2.45]}, "spacings_between_them_A": [2.4, 2.416, 2.405, 2.408, 2.407, 2.407, 2.405, 2.416, 2.399], "their_changes_from_the_crystal's_percent": [-0.3, 0.4, -0.1, 0.0, 0.0, 0.0, -0.1, 0.4, -0.3], "each_face's_anions_and_any_foreign_ones_inside": {"top": ["4 O on 2 cations at 1.83 Å, -1.22 e"], "bottom": ["4 O on 2 cations at 1.83 Å, -1.22 e"]}, "cell_A": [[4.404, 0.0, 0.0], [0.0, 5.259, 0.0], [0.0, 0.0, 37.4]], "fractional_positions": {"O": "0.3275 0.9284 0.8125; 0.1703 0.4285 0.8125; 0.6803 0.3994 0.7718; 0.8175 0.8994 0.7718; 0.2938 0.6649 0.7436; 0.2041 0.1649 0.7436; 0.6966 0.0976 0.7055; 0.8015 0.5976 0.7055; 0.3064 0.3689 0.6807; 0.1918 0.8689 0.6807; 0.6933 0.7983 0.6413; 0.8054 0.2983 0.6413; 0.1940 0.5710 0.6161; 0.3050 0.0710 0.6161; 0.6940 0.5001 0.5768; 0.8055 0.0001 0.5768; 0.1941 0.2731 0.5518; 0.3057 0.7730 0.5518; 0.6944 0.2021 0.5125; 0.8059 0.7020 0.5125; 0.1945 0.9747 0.4875; 0.3061 0.4747 0.4874; 0.6947 0.9035 0.4481; 0.8065 0.4034 0.4481; 0.1949 0.6763 0.4231; 0.3065 0.1763 0.4231; 0.6954 0.6050 0.3838; 0.8066 0.1049 0.3838; 0.1949 0.3775 0.3587; 0.3073 0.8775 0.3587; 0.6938 0.3062 0.3193; 0.8087 0.8061 0.3193; 0.1986 0.0776 0.2945; 0.3041 0.5776 0.2945; 0.7063 0.0096 0.2563; 0.7966 0.5096 0.2563; 0.1830 0.7752 0.2281; 0.3200 0.2752 0.2281; 0.8300 0.2455 0.1875; 0.6731 0.7455 0.1875", "Ge": "0.0719 0.1473 0.7896; 0.4260 0.6473 0.7896; 0.5090 0.3829 0.7254; 0.9889 0.8828 0.7254; 0.0019 0.5836 0.6608; 0.4967 0.0836 0.6608; 0.5001 0.7856 0.5965; 0.9992 0.2856 0.5965; 0.0001 0.9877 0.5321; 0.4999 0.4877 0.5321; 0.0003 0.6889 0.4678; 0.5005 0.1889 0.4678; 0.0013 0.3906 0.4034; 0.5004 0.8906 0.4034; 0.9985 0.0918 0.3391; 0.5038 0.5918 0.3391; 0.0114 0.7920 0.2745; 0.4913 0.2919 0.2745; 0.9290 0.5267 0.2104; 0.5740 0.0267 0.2104"}}, "run_times": ["a crystal's r²SCAN+rVV10 relaxation in VASP, with steps from PET-MAD (6 atoms): 347 s on 16 vCPUs (AMD EPYC).", "a search of the faces with the learned potential PET-MAD, 2 runs (60 atoms): 128 to 154 s each on 16 vCPUs (AMD EPYC, Intel Xeon).", "a film's r²SCAN+rVV10 relaxation in VASP, with steps from PET-MAD, 8 runs (60 atoms): 1,301 to 2,377 s each on 32 vCPUs (AMD EPYC, Intel Xeon).", "relaxations with the learned potential PET-MAD (60 atoms): 35 s on 8 vCPUs (Intel Xeon).", "a film's single points in VASP, in r²SCAN+rVV10, r²SCAN, PBEsol and the LDA, with Bader's charges by critic2 (60 atoms): 1,762 s on 32 vCPUs (Intel Xeon).", "a film's one-shot HSE06 single point in VASP, after one in r²SCAN+rVV10 (60 atoms): 1,996 s on 32 vCPUs (AMD EPYC).", "a crystal's single points in VASP, in r²SCAN+rVV10, r²SCAN, PBEsol and the LDA, with Bader's charges by critic2 (6 atoms): 152 s on 8 vCPUs (Intel Xeon).", "a crystal's one-shot HSE06 single point in VASP, after one in r²SCAN+rVV10, 2 runs (6 atoms): 217 to 287 s each on 16 vCPUs (Intel Xeon).", "a crystal's single points in VASP, in r²SCAN+rVV10, r²SCAN, PBEsol and the LDA, with Bader's charges by critic2 (6 atoms): 267 s on 16 vCPUs (AMD EPYC)."]}